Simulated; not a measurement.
{"step": "Ni(CH3NC(CH3)NCH2)(Me-amd)* → Ni(Me-amd)* + CH3NC(CH3)NCH2*", "abbreviations": {"Me-amd": "N,N'-dimethylacetamidinate, C4H9N2"}, "face": "NiAl(100)", "about": "Part of a network of reactions for the thermal atomic layer deposition of NiAl on itself. The slab was cut from the crystal at rev-vdW-DF2's lattice (a = 2.881 Å), and is 8.6 Å thick, with its lowest 57% of atoms held and Al outermost. In rev-vdW-DF2 its surface energy is 26% above that of the lowest face that was tried, (110), at chemical potentials midway between those of the film's equilibria with its two neighbouring solids. In rev-vdW-DF2's tests of this slab with Cl, CO and an adatom, a finer k-mesh than the energies' moved an energy of adsorption by up to 0.02 eV (1.4%), a wider cell (where the site was the same) by 0.007 eV (0.4%), and more held layers by 0.03 eV (1.9%), where the percentages are of those energies' mean size.", "method": "Plane-wave PAW DFT in our DFT code. rev-vdW-DF2 made the structures and vibrations, from starts that learned potentials proposed, and r²SCAN+rVV10, optB88-vdW and RPBE are single points on those structures. optB88-vdW is close kin to rev-vdW-DF2, so their agreement shows little, and RPBE has no dispersion, so it binds large fragments too weakly. A star marks what is adsorbed. Each fragment is alone in its cell on a clean face, where a film that grows is crowded and rough. Energies are electronic, with no zero-point energy unless they say so. The slab is Al72Ni54, with its lowest 72 atoms held, in a cell of 1.49 nm² by 27.5 Å, with a dipole correction. Its k-mesh is 2×2 shifted for structures and 3×3 shifted for energies, which are extrapolated from a Gaussian smearing of 0.2 eV. Each energy had a search for lower electronic states. rev-vdW-DF2's also tested for a magnet, and the other methods have spin only where it found one. Wavenumbers are with the slab held still, so by the reduced mass the stretch of a bond to one of its atoms is too low, by up to about half where that atom is much the lighter. Reactants and products are each at their lowest found, and apart, from runs that aren't among those timed here. Atoms count as bonded within 1.22 times the sum of their covalent radii plus 0.1 Å, and hollows of different stacking aren't told apart.", "search": "The learned potential PET-MAD began 32 scans, and refined the lowest, which it also tried at 24 other places. Another learned potential climbed from 32 copies of the lowest tops. DFT tried 4 of the lowest paths, and a lower one may exist. Moves between sites and conformers are taken to be faster than the step. One calculator jumped between all these structures, which is the likely cause of any warning on its trajectory's energy.", "known_errors": ["Against 15 barriers of small molecules on Ru, Rh, Ir and NiAl, derived from measurements (three are those of functionals that match molecular beams, one of them RPBE), the mean absolute error was 0.41 eV (46% of the mean size) in rev-vdW-DF2, 0.50 (55%) in r²SCAN+rVV10, 0.35 (39%) in optB88-vdW and 0.16 (18%) in RPBE. On average rev-vdW-DF2 put the 7 from the gas 0.56 eV (77%) too low, the 5 splittings on the surface 0.29 eV (31%) too low and the 3 recombinations 0.28 eV (22%) too high. In rev-vdW-DF2, 29 differences between them of over 0.2 eV (0.87 on average) were 58% off, and 86% had the right sign. So rev-vdW-DF2 missed our pass mark (0.2 eV and 25%, with differences under 50% off and 85% right in sign). RPBE met it. Trends between faces are barely tested. No measured case had a halogen, a precursor or a large ligand, or was on Mo or a silicide.", "In all 26 whole reactions that were checked against tabulated enthalpies (of metal halides, carbonyls and RuO₄), all four methods put the way from the gaseous precursor to the film too far uphill, by a mean 1.6 to 1.9 eV a molecule (47% to 57% of the mean size). Their spread doesn't show this error, and how it's shared among the steps is unknown.", "A random 162 steps were searched again on PET-MAD alone, about three times as hard and from another seed. In rev-vdW-DF2 its top was over 0.1 eV lower (about 14% of a typical barrier) in 24, and that much higher in 11. Only 10 of the lower ones were converged saddles that lead to the products, and those were at most 0.5 eV lower.", "As a test of the program alone, VASP made r²SCAN+rVV10 single points on the same structures for 1099 steps of smaller fragments without spin. Its barriers differed from our DFT code's by a mean 0.004 eV (0.6% of their mean size), and by at most 0.03."], "outcome": "The top is a saddle that was converged on DFT's forces, with a negative curvature along its mode. DFT relaxations from its two sides gave the structures before and after it. Those could stop at 0.05 eV/Å, so either may be a shelf and no true minimum.", "top_above_the_reactants_eV": {"rev-vdW-DF2": 0.94, "r²SCAN+rVV10": 1.02, "optB88-vdW": 0.95, "RPBE": 1.21, "range": "0.27 eV, 26% of their mean size (0.08 eV without RPBE)"}, "reaction_energy_eV": {"rev-vdW-DF2": -0.57, "r²SCAN+rVV10": -0.49, "optB88-vdW": -0.58, "RPBE": -0.68, "range": "0.19 eV, 33% of their mean size (0.09 eV without RPBE)", "signs": "agree"}, "rates": {"about": "By transition-state theory, at kT/h over the highest in free energy of the top and the two sides, with no tunnelling, diffusion or count of equivalent paths. Where two fragments meet, a constant is per site, and is to be multiplied by both coverages. The adsorbate's atoms vibrate harmonically on a rigid slab, with imaginary modes and those under 50 cm⁻¹ raised to that, which understates the entropy of what is loosely bound.", "°C": [200, 300, 400], "forward": {"rev-vdW-DF2_zero_point_change_to_the_top_eV": -0.07, "rev-vdW-DF2_prefactor_over_the_top_at_300_°C_per_s": "8.4e+11", "log10_rate_constant_per_s": {"rev-vdW-DF2": [2.7, 4.3, 5.5], "r²SCAN+rVV10": [1.8, 3.6, 4.9], "optB88-vdW": [2.6, 4.2, 5.4], "RPBE": [-0.2, 1.9, 3.5], "range": [2.9, 2.4, 2.0], "range_without_RPBE": [0.9, 0.7, 0.6]}}, "backward": {"rev-vdW-DF2_zero_point_change_to_the_top_eV": -0.09, "rev-vdW-DF2_prefactor_over_the_top_at_300_°C_per_s": "2.8e+12", "log10_rate_constant_per_s": {"rev-vdW-DF2": [-2.7, 0.0, 1.9], "r²SCAN+rVV10": [-2.7, 0.0, 1.9], "optB88-vdW": [-2.9, -0.2, 1.7], "RPBE": [-6.8, -3.4, -1.0], "range": [4.1, 3.4, 2.9], "range_without_RPBE": [0.2, 0.2, 0.2]}}}, "in_rev-vdW-DF2": {"apart": {"Ni(CH3NC(CH3)NCH2)(Me-amd)*": "Ni to 4 Al and 1 Ni; C to 1 Al (×2); N to 1 Al (×2); N to 2 Al", "Ni(Me-amd)*": "Ni to 4 Al and 1 Ni; N to 1 Al; C to 1 Al; N to 2 Al", "CH3NC(CH3)NCH2*": "C to 1 Al; N to 1 Al (×2)"}, "along_the_path": {"before": {"eV_against_the_top_on_the_structures_mesh": -0.19, "parting_Ni1–C6_Å": 2.1, "bonded": "Ni to 4 Al; C to 1 Al (×3); N to 2 Al (×3); N to 1 Al"}, "top": {"eV_against_the_top_on_the_structures_mesh": 0.0, "parting_Ni1–C6_Å": 2.5, "bonded": "Ni to 4 Al and 1 Ni; C to 1 Al (×2); N to 2 Al (×2); N to 1 Al (×2)"}, "after": {"eV_against_the_top_on_the_structures_mesh": -0.6, "parting_Ni1–C6_Å": 3.64, "bonded": "Ni to 4 Al and 1 Ni; C to 1 Al (×2); N to 2 Al (×2); N to 1 Al (×2)"}}, "at_the_top": {"bonds_to_the_slab_Å": {"Ni1–Al(s)": [2.35, 2.41, 2.41, 2.43], "Ni1–Ni(s)": [2.73], "C2–Al(s)": [2.15], "N5–Al(s)": [1.99, 2.02], "N11–Al(s)": [1.96], "N20–Al(s)": [1.95], "C21–Al(s)": [2.16], "N26–Al(s)": [1.95, 2.07]}, "own_bonds_Å": {"C2–N5": 1.52, "N5–C6": 1.45, "C6–C7": 1.51, "C6–N11": 1.43, "N11–C12": 1.47, "Ni1–N20": 2.1, "C16–N20": 1.47, "N20–C21": 1.52, "C21–C22": 1.53, "C21–N26": 1.51, "N26–C27": 1.48}, "bader_charge_e": -5.57, "bader_charges_e": {"Ni1": -1.09, "C2": -0.35, "N5": -1.46, "C6": 0.55, "C7": 0.03, "N11": -1.37, "C12": 0.31, "C16": 0.32, "N20": -1.26, "C21": -0.01, "C22": 0.02, "N26": -1.47, "C27": 0.29}, "work_function_eV": {"clean": 4.24, "with_it": 3.38}, "d_band_centre_of_the_bonded_atoms_when_clean_eV": -1.97, "largest_move_of_a_slab_atom_Å": 0.34, "wavenumbers_cm-1": "198i 95 104 123 130 133 141 150 158 179 190 205 227 237 247 260 266 270 272 288 299 317 336 370 374 377 394 439 467 470 506 539 550 611 645 715 725 772 838 930 970 988 1012 1031 1032 1053 1074 1074 1088 1094 1098 1109 1131 1140 1154 1169 1208 1345 1348 1372 1378 1388 1400 1408 1417 1423 1426 1429 1436 1440 1449 1454 1457 2850 2856 2878 2894 2910 2914 2936 2949 2960 2969 2974 2975 2990 3000 3008 3025 3071", "structure_Å": "Ni1 0.00 0.00 1.25; C2 -0.48 3.56 1.83; H3 -0.30 4.43 2.49; H4 -1.00 2.81 2.44; N5 0.86 2.99 1.38; C6 1.45 1.86 2.06; C7 1.07 1.68 3.52; H8 1.56 2.47 4.13; H9 1.38 0.70 3.90; H10 -0.01 1.77 3.68; N11 2.81 1.62 1.73; C12 3.60 0.92 2.76; H13 4.61 0.75 2.37; H14 3.18 -0.08 3.00; H15 3.68 1.51 3.69; C16 -2.58 0.30 2.80; H17 -2.23 1.34 2.66; H18 -2.32 0.00 3.83; H19 -3.68 0.32 2.71; N20 -1.95 -0.56 1.79; C21 -2.51 -1.97 1.74; C22 -3.25 -2.39 3.00; H23 -3.57 -3.44 2.89; H24 -2.65 -2.31 3.93; H25 -4.17 -1.80 3.15; N26 -1.37 -2.92 1.44; C27 -0.65 -3.39 2.65; H28 -0.30 -2.54 3.25; H29 0.23 -3.97 2.33; H30 -1.27 -4.05 3.27; Ni(s) 0.02 -0.12 -1.48; Al(s) 0.09 1.94 -0.17; Al(s) 2.02 -0.06 0.03; Al(s) -2.02 0.05 -0.06; Al(s) -0.05 -2.12 0.06; Al(s) -1.73 4.03 0.15; Al(s) 1.87 3.98 -0.02; Al(s) 3.83 2.00 0.10; Al(s) -3.86 -2.06 0.05; Al(s) -1.91 -4.10 -0.02"}}, "notes": ["Whatever has over nine atoms other than H is in a wider cell than the rest. Each energy is taken against its own cell's clean slab."], "run_times": ["a search for a fragment's poses with the learned potential PET-MAD (156 atoms): 2,121 s on 16 vCPUs (Intel Xeon).", "a search for a step's saddles with the learned potential PET-MAD (156 atoms): 3,307 s on 16 vCPUs (AMD EPYC).", "rev-vdW-DF2 search for a saddle and its ends in our DFT code, with the learned potential PET-MAD choosing the steps, 2 runs (156 atoms): 859 to 1,849 s each on 16 vCPUs (AMD EPYC).", "rev-vdW-DF2 relaxation of a slab in our DFT code (126 atoms): 69 s on 16 vCPUs (Intel Xeon).", "rev-vdW-DF2 single point on a slab in our DFT code, with a search for lower electronic states, 3 runs (126 to 156 atoms): 41 to 738 s each on 16 vCPUs (AMD EPYC).", "r²SCAN+rVV10 single point on a slab in our DFT code, with a search for lower electronic states, 2 runs (126 to 156 atoms): 311 to 413 s each on 16 vCPUs (Intel Xeon).", "optB88-vdW single point on a slab in our DFT code, with a search for lower electronic states, 2 runs (126 to 156 atoms): 259 to 375 s each on 16 vCPUs (Intel Xeon).", "RPBE single point on a slab in our DFT code, with a search for lower electronic states, 2 runs (126 to 156 atoms): 138 to 196 s each on 16 vCPUs (Intel Xeon).", "searches for saddles and their ends with a learned potential, and not DFT (156 atoms): 33 s on one shared H100.", "rev-vdW-DF2 force constants of an adsorbate by finite differences in our DFT code, 5 runs (156 atoms): 1,002 to 2,048 s each on 16 vCPUs (AMD EPYC, Intel Xeon)."]}